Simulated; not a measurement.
{"formula": "FeGaCl6", "space_group": "Cm", "property": "Mössbauer parameters", "of": {"nucleus": "57Fe"}, "method": {"name": "r²SCAN+rVV10", "program": "dft", "known_error": ""}, "notes": ["The parameters are for atoms at rest. Velocities are for the γ ray of 14.41 keV. They are calculated without the U, on the structure and in the magnetic order that r²SCAN+U+rVV10 gave. The splitting has the sign of eQVzz, for the excited level's tabulated quadrupole moment Q of +160 mb (Stone, IAEA, INDC(NDS)-0833, 2021).", "The isomer shift is against α-iron, at room temperature, from the density at the nucleus by a straight line that is fitted to the measured shifts of 37 sites. It puts iron(III) oxides about 0.1 mm/s too high, and high-spin iron(II) salts as much too low. A negative field opposes the moment. The field isn't given as a value for a crystal with a gap, or with O, S, F, Cl or Br, since in high-spin iron(III) salts the functional gives only about 55% of the measured one, and in high-spin iron(II) salts the orbital and dipolar parts, which are left out, can cancel most of it.", "The gradients are those of the magnetic state, whose order, uneven filling of the orbitals or slight distortion can give a site a gradient or an asymmetry that the structure's symmetry forbids.", "Where the asymmetry is near 1, the signs and Vzz's axis say little.", "The remaining notes are on the crystal's structure and ground state.", "In our tests on five chlorides and bromides, the gap in r²SCAN with a U was up to 1.5 eV too narrow.", "r²SCAN+U+rVV10 can choose the wrong magnetic order, or give one to a crystal that really has none."], "structure": {"cell": {"a": 11.925, "b": 6.742, "c": 6.931, "beta": 125.12}, "sites": [["Fe", "2a", 0, 0, 0], ["Ga", "2a", 0.3164, 0, 0.4648], ["Cl", "2a", 0.3563, 0, 0.8063], ["Cl", "2a", 0.4774, 0, 0.4211], ["Cl", "2a", 0.8252, 0, 0.0115], ["Cl", "2a", 0.9695, 0, 0.6619], ["Cl", "4b", 0.1598, 0.243, 0.2415]], "relaxed_in": "r²SCAN+U+rVV10 (U = 2.5 eV on Fe)", "starting_structure": "a calculated one from the Open Quantum Materials Database"}, "values": {"sites": {"Fe": {"isomer_shift_mm_per_s": 0.31, "quadrupole_splitting_mm_per_s": 1.77, "Vzz_1e21_V_per_m2": 9.28, "asymmetry": 0.97, "contact_hyperfine_field_T": null, "spin_moment_in_atomic_sphere_μB": 3.75}}}, "ground_state": {"method": "r²SCAN+U+rVV10", "program": "dft", "energy_above_hull_meV_per_atom": 56, "magnetic_order": "antiferromagnetic"}, "notes_on_the_results": {"notes": ["At Fe the asymmetry is so near 1 that the quadrupole splitting and Vzz have no sign.", "At Fe the calculation gives a contact hyperfine field of −11.5 T.", "By Löwdin's projections, Fe's d orbitals hold 6.06 electrons, and dxy + dx²−y² − (dxz + dyz)/2 − dz² is +0.17, with z along the axis of Vzz. These counts move charge from anions to cations, so they compare only between sites with like neighbours, and to about 0.03 electron. A positive imbalance makes Vzz more positive, but uneven p orbitals, which aren't counted, often outweigh it."]}, "run_times": {"this_property": ["r²SCAN+rVV10 single point, 2 runs (16 atoms, spin-polarised): 8 s (24 k-points) and 15 s (90 k-points) on 16 vCPUs (Intel Xeon).", "r²SCAN+rVV10 single point with electric field gradients (16 atoms, 90 k-points, spin-polarised): 64 s on 16 vCPUs (Intel Xeon).", "r²SCAN+rVV10 single point (16 atoms, 90 k-points, spin-polarised): 69 s on 16 vCPUs (Intel Xeon).", "Together these used 42 vCPU-minutes."]}}